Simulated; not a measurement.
{"reaction": "[Y(tBu)3]2 → 2 Y(tBu)3", "what": "Splitting the dimer of tris(tert-butyl)yttrium, in the gas", "ligands": {"tBu": "tert-butyl"}, "about": "Each species is calculated as one uncharged molecule in vacuum, in its lowest form found, whatever its form in a real solid, liquid or vapour. Molecules are chosen to fill series, and some have never been made.", "series": ["Splitting the dimer of M(tBu)3, in the gas", "Splitting the dimer of YZ3, in the gas"], "method": {"program": "The DFT code, in Gaussian basis sets, with all electrons and scalar relativity (X2C).", "structures": "Shapes, conformers and spins were searched with the learned potential OrbMol-v2. The lowest few of each spin were then relaxed in PBE0-D3(BJ), which also gave the harmonic vibrations. That used x2c-TZVPPall on C and H, and the energies' basis on other atoms.", "energies": "Single points on those structures, each with a search for lower electronic states, in x2c-TZVPPall (quadruple zeta from K on) with added diffuse functions, and with no counterpoise correction. Open shells are unrestricted, and so is a singlet where that lowers it. Each species has the spin that is lowest in ωB97M-V, which is the main method. ωB97M(2) is a double hybrid.", "thermal_terms": "An ideal gas at 1 bar, of rigid rotors with PBE0-D3(BJ)'s unscaled harmonic vibrations. The entropy of modes under about 100 cm⁻¹ is damped by Grimme's formula. Only one conformer counts, so entropies and free energies of floppy molecules are rough. All the methods share these terms, and the spin–orbit shift.", "charges_and_bond_orders": "Intrinsic charges and spin populations come from the DFT code's own form of intrinsic atomic orbitals, and bond orders are Wiberg–Mayer indices in similar orbitals.", "spin_orbit_coupling": "Its shift is that of self-consistent two-component PBE0, in a triple-zeta basis with spin–orbit core potentials on heavy atoms. A light degenerate radical has its first-order lowering instead, and a free F, Cl or Br atom has its hydride's shift plus that lowering (an atom's from the DFT code's built-in PBE atom)."}, "check_against_measurements": "This reaction counts as unchecked, as the check had too few cases like it. On 20 measured enthalpies of splitting dimers (halides of Li, Na, K, Al, Ga, In, Sn and Fe, and Al2Me6), ωB97M-V is off by a mean of 5 kJ/mol (3.1%), and passes the marks that were set beforehand.", "check_of_the_search": "Of 139 random reactions that were searched again, with 2.5 times the effort and other random starts, 0 of 263 species and 2 of 32 saddles came out over 4 kJ/mol lower. The largest fall in a barrier was 41 kJ/mol (13%). The reaction enthalpies moved by a mean of 0.1 kJ/mol (0.04%). That leaves out 1 whose repeat hadn't ended.", "products_less_reactants": {"enthalpy_at_298_K_kJ_per_mol": {"ωB97M-V": 193.8, "PBE0-D3(BJ)": 181.2, "r²SCAN-D4": 171.8, "ωB97M(2)": 196.4}, "agreement": "The 4 values agree on its sign. They span 25 kJ/mol, or 13% of ωB97M-V's.", "its_parts_kJ_per_mol": {"ωB97M-V electronic energy": 212.5, "spin–orbit shift": 0.0, "PBE0-D3(BJ) zero-point energy": -22.9, "heating to 298 K": 4.2}, "PBE0-D3(BJ)_entropy_at_298_K_J_per_mol_K": 248, "ωB97M-V_Gibbs_energy_at_1_bar_kJ_per_mol": {"298 K": 120, "500 K": 71, "700 K": 24}, "D3(BJ)_dispersion's_part_of_PBE0's_value_kJ_per_mol": 79.4}, "ceilings_on_the_rate": {"method": "A rough ceiling, as no path was searched: the equilibrium constant, times the rate at which the two products would rejoin if every collision of hard spheres 5 Å across did so, and at most kT/h. A barrier to rejoining, a change of spin or the need to line up makes the real rate lower, perhaps by powers of ten. It's the forward rate alone, in the high-pressure limit, so a small molecule at a reactor's pressure can be far slower, and a surface far faster. The rates aren't checked against measurements, and an error of 10 kJ/mol changes one 8-fold at 300 °C. The methods share their entropies, whose error can be tenfold too, and isn't in the spread.", "200 °C": {"log10_of_the_rate_per_s": {"ωB97M-V": 0.7, "PBE0-D3(BJ)": 2.1, "r²SCAN-D4": 3.1, "ωB97M(2)": 0.4}, "spread_across_methods_in_powers_of_ten": 2.7, "in_ωB97M-V": {"set_by": "the products' parting", "ΔH_kJ_per_mol": 192, "log10_of_the_prefactor_of_exp(−ΔH/RT)_per_s": 21.9}}, "300 °C": {"log10_of_the_rate_per_s": {"ωB97M-V": 4.3, "PBE0-D3(BJ)": 5.4, "r²SCAN-D4": 6.3, "ωB97M(2)": 4.0}, "spread_across_methods_in_powers_of_ten": 2.2, "in_ωB97M-V": {"set_by": "the products' parting", "ΔH_kJ_per_mol": 191, "log10_of_the_prefactor_of_exp(−ΔH/RT)_per_s": 21.7}}, "400 °C": {"log10_of_the_rate_per_s": {"ωB97M-V": 6.8, "PBE0-D3(BJ)": 7.8, "r²SCAN-D4": 8.5, "ωB97M(2)": 6.6}, "spread_across_methods_in_powers_of_ten": 1.9, "in_ωB97M-V": {"set_by": "the products' parting", "ΔH_kJ_per_mol": 190, "log10_of_the_prefactor_of_exp(−ΔH/RT)_per_s": 21.6}}}, "species": [{"species": "[Y(tBu)3]2", "name": "tris(tert-butyl)yttrium dimer", "formula": "C24H54Y2", "spin": "singlet", "starts_relaxed": {"by the learned potential": 88, "by DFT, until clearly higher": 3}, "in_PBE0-D3(BJ)": {"bonds_to_the_centre": [{"ligand": "tBu", "count": 2, "distances_Å": {"Y–C": 2.383}, "bond_order": 0.67, "relaxed_force_constant_N_per_m": 125, "ligand's_intrinsic_charge_e": -0.4}, {"ligand": "tBu", "count": 2, "distances_Å": {"Y–C": 2.401}, "bond_order": 0.67, "relaxed_force_constant_N_per_m": 105, "ligand's_intrinsic_charge_e": -0.41}, {"ligand": "tBu", "count": 2, "binds": "bridging", "distances_Å": {"Y–C": [2.519, 2.62]}, "sum_of_those_bonds'_orders": 0.74, "ligand's_intrinsic_charge_e": -0.23}], "angles_degrees": {"C–Y–C": [91, 107, 110, 112, 123]}, "distance_between_the_centres_Å": 3.398, "bond_order_between_the_centres": 0.13, "centre's_charge_e": {"intrinsic": 1.04, "Bader": 1.91}, "dipole_moment_D": 0.94, "highest_filled_level_eV": -5.32, "orbital_gap_eV": 4.89, "zero_point_energy_kJ_per_mol": 1886.5, "entropy_at_298_K_J_per_mol_K": 957, "strongest_harmonic_infrared_bands_[cm⁻¹,km/mol]": [[2951, 683], [2958, 475], [2978, 193], [3000, 223], [3036, 225]], "atoms_Å": "Y 0.000 0.000 0.000; C -1.825 -3.564 -2.355; C -0.895 -3.201 -3.499; C 0.518 -3.635 -3.140; C -1.359 -3.889 -4.766; H -1.763 -4.636 -2.100; H -2.868 -3.354 -2.605; H -1.604 -3.026 -1.426; H 0.567 -4.657 -2.732; H 1.199 -3.601 -3.998; H 0.974 -3.021 -2.335; H -0.703 -3.694 -5.619; H -2.363 -3.564 -5.052; H -1.406 -4.985 -4.647; C 1.615 1.563 1.990; C 0.293 1.966 1.346; C 0.355 3.411 0.893; C -0.812 1.814 2.385; H 1.628 0.511 2.308; H 2.470 1.720 1.325; H 1.818 2.146 2.904; H 0.523 4.097 1.741; H 1.167 3.595 0.182; H -0.575 3.733 0.412; H -0.572 2.360 3.312; H -1.771 2.204 2.033; H -0.976 0.773 2.691; C 0.207 -1.875 2.959; C -0.134 -1.861 1.483; C 0.441 -3.102 0.821; C -1.643 -1.854 1.283; H -0.166 -2.785 3.459; H 1.289 -1.854 3.118; H -0.213 -1.023 3.500; H -0.033 -4.024 1.199; H 1.514 -3.195 1.005; H 0.299 -3.120 -0.266; H -1.943 -1.661 0.232; H -2.145 -1.106 1.906; H -2.113 -2.824 1.507; Y -0.175 -0.942 -3.261; C 0.653 1.318 -5.864; C 0.130 -0.047 -5.465; C -1.310 -0.215 -5.938; C 0.981 -1.125 -6.127; H 1.683 1.480 -5.527; H 0.048 2.135 -5.458; H 0.657 1.450 -6.960; H -1.384 -0.188 -7.037; H -1.743 -1.182 -5.643; H -1.969 0.573 -5.561; H 0.721 -2.140 -5.800; H 0.853 -1.127 -7.221; H 2.049 -0.986 -5.938; C -2.402 1.065 -0.645; C -1.772 0.433 -1.881; C -1.345 1.589 -2.786; C -2.859 -0.387 -2.571; H -3.196 1.771 -0.921; H -1.695 1.684 -0.064; H -2.861 0.334 0.026; H -0.780 1.308 -3.693; H -0.718 2.306 -2.251; H -2.220 2.135 -3.169; H -2.545 -1.009 -3.429; H -3.644 0.263 -2.981; H -3.324 -1.088 -1.877; C 1.965 1.250 -1.604; C 1.829 -0.269 -1.712; C 2.602 -0.938 -0.578; C 2.506 -0.669 -3.016; H 1.595 1.750 -2.502; H 1.439 1.723 -0.755; H 3.016 1.545 -1.471; H 2.178 -0.843 0.439; H 2.691 -2.012 -0.742; H 3.614 -0.518 -0.489; H 3.531 -0.278 -3.068; H 2.019 -0.238 -3.909; H 2.585 -1.752 -3.148"}}, {"species": "Y(tBu)3", "name": "tris(tert-butyl)yttrium", "formula": "C12H27Y", "spin": "singlet", "starts_relaxed": {"by the learned potential": 32, "by DFT, until clearly higher": 2}, "in_PBE0-D3(BJ)": {"bonds_to_the_centre": [{"ligand": "tBu", "count": 3, "distances_Å": {"Y–C": 2.335}, "bond_order": 0.68, "relaxed_force_constant_N_per_m": 146, "ligand's_intrinsic_charge_e": -0.38}], "angles_degrees": {"C–Y–C": [118, 119]}, "centre's_charge_e": {"intrinsic": 1.13, "Bader": 1.9}, "dipole_moment_D": 1.73, "highest_filled_level_eV": -5.35, "orbital_gap_eV": 4.3, "zero_point_energy_kJ_per_mol": 931.8, "entropy_at_298_K_J_per_mol_K": 602, "strongest_harmonic_infrared_bands_[cm⁻¹,km/mol]": [[2770, 401], [2948, 790], [2979, 312], [2997, 178], [3094, 109]], "atoms_Å": "Y 0.000 0.000 0.000; C -2.884 -1.725 1.095; C -1.387 -1.644 0.908; C -0.677 -1.411 2.230; C -0.834 -2.897 0.252; H -3.396 -1.851 0.137; H -3.188 -2.576 1.728; H -3.290 -0.821 1.559; H -1.179 -0.662 2.849; H -0.560 -2.319 2.841; H 0.387 -1.069 2.125; H -1.336 -3.113 -0.695; H -0.942 -3.791 0.889; H 0.242 -2.826 0.026; C 0.393 2.500 1.014; C -0.728 2.219 0.028; C -0.799 3.284 -1.041; C -2.041 2.091 0.781; H 1.313 2.823 0.518; H 0.673 1.621 1.653; H 0.143 3.257 1.772; H -1.581 3.059 -1.772; H 0.141 3.376 -1.593; H -1.029 4.282 -0.630; H -2.281 2.993 1.368; H -2.043 1.261 1.505; H -2.881 1.913 0.103; C 1.638 -1.786 -2.574; C 1.581 -0.636 -1.595; C 2.555 -0.836 -0.447; C 1.866 0.694 -2.273; H 1.425 -2.745 -2.092; H 0.907 -1.659 -3.377; H 2.624 -1.882 -3.058; H 2.364 -0.172 0.437; H 3.597 -0.584 -0.696; H 2.547 -1.862 -0.067; H 1.744 1.555 -1.599; H 1.198 0.867 -3.121; H 2.899 0.761 -2.653"}}], "notes_on_the_results": {"remarks": ["The dimer is bridged by 2 tBu."]}, "run_times": ["search over shapes, conformers and spins, with the learned potential OrbMol-v2, 2 runs (40 to 80 atoms): 491 to 3,109 s each on 4 vCPUs (AMD EPYC).", "PBE0-D3(BJ) relaxations and vibrations, in the DFT code (80 atoms): 226 s on one H200.", "single points in four functionals, with PBE0's charges and bond orders, in the DFT code (80 atoms): 66 s on one H200.", "PBE0-D3(BJ) relaxations and vibrations, in the DFT code (40 atoms): 510 s on 16 vCPUs (AMD EPYC).", "single points in four functionals, with PBE0's charges and bond orders, in the DFT code (40 atoms): 424 s on 16 vCPUs (AMD EPYC).", "PBE0 single points without and with spin–orbit coupling, in the DFT code (80 atoms): 98 s on 32 vCPUs (AMD EPYC).", "PBE0 single points without and with spin–orbit coupling, in the DFT code (40 atoms): 41 s on 16 vCPUs (AMD EPYC)."]}